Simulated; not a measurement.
{"formula": "NbVO4", "space_group": "C2", "property": "lattice thermal conductivity", "of": {"temperature_K": 300}, "method": {"name": "the phonons' Boltzmann equation with three-phonon, four-phonon and isotope scattering but none by spins, and wave-like tunnelling between branches, on forces from r²SCAN+U", "program": "The DFT code, phono3py 4.13 and FourPhonon 1.3, with our own scripts for the force constants", "known_error": "Our test against measurement left out runs that failed such a check."}, "notes": ["Nb and V are ordered here on sites with like surroundings, over which a real sample may mix them at random. The conductivity is the ordered model's. Scattering by disorder is left out, so the disordered alloy's may be several times lower, above all where it mixes unlike masses.", "The forces are those of the ferromagnetic state that was calculated, at 0 K. Heat that the spins carry is left out, and so is their scattering of phonons. That scattering would lower the lattice's part, above all where the spins are disordered. In our test at 300 K, MnF₂, MnO and MnTe, and NiO and Fe₂O₃ with a U, came out at 0.7 to 1.4 times their measured conductivities, but Cr₂O₃ at 3.4 times.", "An element's sites are numbered in the order in which the structure lists them.", "Wavevectors q are in the reciprocal axes of the conventional cell.", "The remaining notes are on the crystal's structure and ground state.", "In our tests on oxides, the gap in r²SCAN with a U missed measured ones by 0.5 eV on average, and was about as often too wide as too narrow.", "r²SCAN+U can choose the wrong magnetic order, or give one to a crystal that really has none."], "caution": "Some of these results are doubtful; see the notes after them.", "structure": {"cell": {"a": 5.52, "b": 5.501, "c": 5.537, "beta": 119.15}, "sites": [["Nb", "2a", 0, 0, 0], ["V", "2b", 0, 0.2732, 0.5], ["O", "4c", 0.201, 0.0113, 0.4116], ["O", "4c", 0.2107, 0.2679, 0.9296]], "relaxed_in": "r²SCAN+U (U = 1 eV on V)", "starting_structure": "a calculated one from the Materials Project"}, "values": {"conductivity_W_per_m_K": null}, "ground_state": {"method": "r²SCAN+U", "program": "dft", "energy_above_hull_meV_per_atom": 62, "magnetic_order": "ferromagnetic"}, "notes_on_the_results": {"notes": ["Those differ slightly, which adds to the error of any difference between the runs, and can by itself fail a check.", "The conductivity isn't settled, since the fitted force constants miss the harmonic forces by 5.1%, where the limit is 5%. That is a failure of the fit, which in a magnet or a metal can come of the electrons changing their state as the atoms move.", "The solution itself came to 6.32 W/(m K), as a mean over directions. That and the figures below may be far off, and count as no values. The force constants were fitted to the forces in 244 randomly displaced supercells, without the long-range forces of Born charges, for which the crystal's gap in r²SCAN+U is too narrow.", "By direction, the solution came to 8.39 W/(m K) along a, 7.19 along b and 4.52 along c, and its principal values are 3.37, 7.19 and 8.39. The lowest lies 1° from the normal to a and b.", "The heat capacity is 2.58 MJ/(m³ K). In displacements as large as classical thermal motion's, the cubic forces are 16% of the harmonic ones. The strongest bonds set that figure, which says little of a loosely held atom. Over all the modes, most of which carry little heat, the phonons' widths are on average 4.0% of their frequencies. Four-phonon collisions make 6% of the scattering of those that carry the heat.", "Half of the heat is carried by phonons below 93 cm⁻¹, and nine tenths below 283, in a spectrum that reaches 876. Half is carried by free paths of over 8.3 nm, in modes that hold 3.5% of the heat capacity. Half is carried by phonons that are faster than 3.6 km/s, and half by those that live longer than 2.1 ps. These medians follow whichever modes still carry the heat, so more scattering can raise them. Those figures are of the mean over directions. In the worst one, half of the heat is carried by modes that hold 1.1% of the heat capacity, and the carriers' velocities have a median component that way of 2.1 km/s, and their lifetimes a median of 2.6 ps. In the best, those are 2.0%, 3.0 km/s and 2.1 ps.", "By frequency, in steps of 50 cm⁻¹ from zero, the shares of the heat are 23, 30, 15, 11, 8, 6 and 3%, with 5% above 350. By branch, counted from the lowest at each wavevector, the first 6 carry 23, 28, 19, 6, 6 and 4%, and the other 12 together 14%.", "These are the 8 modes with the largest shares of the heat on this mesh of 2,662 wavevectors, each with its number of equivalent wavevectors, its frequency, speed and lifetime, and their joint share: branch 2 at q = (1/11, 1/11, −1/11), ×4, 26 cm⁻¹, 3.6 km/s, 50 ps, 1.5%; branch 3 at q = (0, 0, 1/11), ×2, 38 cm⁻¹, 6.0 km/s, 27 ps, 1.4%; branch 3 at q = (1/11, 0, 0), ×2, 48 cm⁻¹, 7.8 km/s, 13 ps, 1.1%; branch 3 at q = (1/11, 0, −1/11), ×2, 47 cm⁻¹, 7.7 km/s, 13 ps, 1.1%; branch 3 at q = (0, 1/11, 0), ×2, 42 cm⁻¹, 7.6 km/s, 14 ps, 1.1%; branch 3 at q = (0, 1/11, 1/11), ×4, 53 cm⁻¹, 6.5 km/s, 9.4 ps, 0.9%; branch 2 at q = (1/11, 1/11, 0), ×4, 28 cm⁻¹, 3.5 km/s, 32 ps, 0.9%; branch 1 at q = (1/11, 1/11, −1/11), ×4, 24 cm⁻¹, 3.2 km/s, 38 ps, 0.9%. The modes nearest Γ also stand for the longer waves that the mesh misses, so their shares, and those of the lowest frequencies, depend on the mesh.", "It would be 7% higher without four-phonon scattering, the same with one isotope of each element, and 5% lower by relaxation times, which treat every collision as resisting the flow. Tunnelling between modes gives 8% of it, or 0.51 W/(m K), which is left out of the shares of the heat above. Our own correction for the longest sound waves, which phono3py's mesh samples poorly, gives 6% of the conductivity. In grains of 100 nm, whose walls scatter every phonon, it is 5.34 W/(m K), or 84% as much. That includes 0.52 W/(m K) of tunnelling, which was calculated again with the walls' scattering added to the modes' widths. Of the heat in those grains, tunnelling aside, half is carried below 112 cm⁻¹ and nine tenths below 297, and the lowest three branches carry 64%. With tunnelling, the conductivity within such a grain is 7.04 W/(m K) along a, 6.25 along b and 3.64 along c. Tunnelling isn't calculated again for the mean values without four-phonon scattering and with one isotope of each element, but is held at 0.51 W/(m K).", "By the fitted force constants, the lowest optical mode at Γ is 110 cm⁻¹, moving the atoms mostly along a, with 47% of its kinetic energy on Nb, 30% on V and 23% on O (23% on O1); and the lowest mode of the waves that double the cell, at q = (0, 0, 1/2), is 36 cm⁻¹, moving the atoms mostly along a, with 76% of its kinetic energy on Nb, 13% on O and 11% on V. Under 40 cm⁻¹ the fit can be off by tens of cm⁻¹, and can hide a weak instability. A mode can be low because its atoms are heavy, so these shares needn't show which atom is held most loosely.", "Its harmonic spectrum, by frozen waves, leaves it unsettled whether any mode is imaginary. The lowest came out at 37i cm⁻¹ at q = (0, 1/3, 0).", "The remaining notes are on the crystal's structure and ground state.", "The crystal lies 62 meV per atom above another structure of this formula, one from OQMD in space group C2/m."]}, "run_times": {"this_property": ["Drawing of randomly displaced supercells: 2 s on 4 vCPUs (AMD EPYC).", "r²SCAN+U single point, 247 runs (spin-polarised): from 15 s (18 atoms, 75 k-points) to 4.9 min (30 atoms, 126 k-points) on 16 vCPUs, summing to 3.8 h.", "r²SCAN+U single point (24 atoms, 84 k-points, spin-polarised): 2.1 min on 16 vCPUs (AMD EPYC).", "phono3py and FourPhonon, phonon Boltzmann transport with three-phonon scattering and randomly sampled four-phonon processes, after a fit of force constants to given forces (6 atoms, 2,662 three-phonon q-points): 11 min on 16 vCPUs (AMD EPYC).", "Together these used 64 vCPU-hours."]}}